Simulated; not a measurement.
{"formula": "Cs2NiCdH6", "space_group": "Fm-3m", "property": "spin–orbit splittings at the band edges", "method": {"name": "r²SCAN with spin–orbit coupling", "program": "dft", "known_error": "In our tests on 11 semiconductors with no atom heavier than tellurium, r²SCAN's split-off energies were typically 5% under the measured ones (in Carrier and Wei, arXiv:cond-mat/0403409), while its gaps are usually too narrow, and its spin splittings have had only one test against measurement (Sakano et al., arXiv:1205.3005)."}, "notes": ["The bands, and so the gap, were made self-consistent with spin–orbit coupling, with no atom moved.", "The crystal has an inversion, which with time reversal keeps every level twofold, so no band's spins are split.", "The remaining notes are on the crystal's structure and ground state.", "The gap in r²SCAN is typically 20 to 30% too narrow, by our tests."], "structure": {"cell": {"a": 8.854}, "sites": [["Cs", "8c", 0.25, 0.25, 0.25], ["Ni", "4a", 0, 0, 0], ["Cd", "4b", 0.5, 0.5, 0.5], ["H", "24e", 0.1709, 0, 0]], "relaxed_in": "r²SCAN", "starting_structure": "a calculated one from the Alexandria database"}, "values": {"r²SCAN_gap_without_the_coupling_eV": 1.99, "r²SCAN_gap_with_the_coupling_eV": 1.93, "valence_top_at": "L", "conduction_bottom_at": "L", "valence_spin_splitting_meV": 0, "valence_spin_splitting_coefficient_α_eV_Å": 0, "conduction_spin_splitting_meV": 0, "conduction_spin_splitting_coefficient_α_eV_Å": 0}, "ground_state": {"method": "r²SCAN", "program": "dft", "energy_above_hull_meV_per_atom": 78, "magnetic_order": "none"}, "notes_on_the_results": {"notes": ["Without the coupling, neither edge is a threefold level that lies clear of the other bands, so no split-off energy is given."]}, "run_times": {"this_property": ["r²SCAN+SOC single point with band energies (10 atoms, 4×4×4 k-mesh, with a search for the band edges over many further k-points): 12 s on 16 vCPUs (Intel Xeon)."]}}